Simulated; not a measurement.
{"formula": "C26H26Br2N4O2", "space_group": "P-1", "property": "orbital make-up of the electronic states", "method": {"name": "r²SCAN+rVV10, with Löwdin's projections of the states", "program": "our DFT code", "known_error": "In our tests on 61 crystals, our DFT code and VASP agreed within 0.05 eV on a centre and 1 point on a share nine times in ten, but another choice of orbitals often changes a share by 10 to 60% of itself, and typically moves a centre by 0.1 eV, or by 0.3 for an early metal's d and 0.7 for a metal's p."}, "notes": ["Our DFT code projects the states on free atoms' orbitals, made orthogonal by Löwdin's method, and our own script averages over energy, so counts and shares are approximate.", "A shell's centre is the mean energy of the middle 80% of its filled states, over all its element's atoms, and its marks are the means around their 10% and 90% points. Its count includes its share of the bonds, so a formally empty shell has one too.", "Energies are from the valence-band top, and states are counted down to −12 eV. A shell may have gaps between its marks, so its centre is a mean and needn't be a level. Weight in a distant band can pull a mark far out, and the centre too.", "The shares of the highest filled and the lowest empty state are means over any states that are degenerate with them. Those within 0.3 eV can differ, since a flatter band nearby can outweigh that state.", "The rest of the states lies in shells that aren't named, such as most elements' outer s, or in no orbital, as between the atoms.", "These states are calculated without spin–orbit coupling, which would split Br 4p."], "caution": "Some of these results are doubtful; see the notes after them.", "values": {"filled_shells": {"C 2p": {"electrons_per_atom": 2.8, "centre_eV": -5.04, "lower_mark_eV": -9.3, "upper_mark_eV": -1.5}, "H 1s": {"electrons_per_atom": 0.7, "centre_eV": -5.26, "lower_mark_eV": -9.8, "upper_mark_eV": -2.5}, "O 2p": {"electrons_per_atom": 4.6, "centre_eV": -3.76, "lower_mark_eV": -7.2, "upper_mark_eV": -1.2}, "N 2p": {"electrons_per_atom": 3.4, "centre_eV": -4.87, "lower_mark_eV": -10.3, "upper_mark_eV": -1.2}, "Br 4p": {"electrons_per_atom": 5.0, "centre_eV": -2.56, "lower_mark_eV": -5.7, "upper_mark_eV": -1.4}}, "shares_within_0.3_eV_of_the_valence_band_top_percent": {"C 2p": 64, "N 2p": 13, "O 2p": 11, "Br 4p": 10, "H 1s": 1, "the rest": 1}, "shares_within_0.3_eV_of_the_conduction_band_bottom_percent": {"C 2p": 79, "O 2p": 14, "Br 4p": 3, "N 2p": 2, "the rest": 2}, "shares_of_the_highest_filled_state_percent": {"C 2p": 66, "O 2p": 14, "N 2p": 13, "Br 4p": 5, "H 1s": 1, "the rest": 1}, "shares_of_the_lowest_empty_state_percent": {"C 2p": 79, "O 2p": 14, "Br 4p": 3, "N 2p": 2, "the rest": 2}}, "structure": {"cell": {"a": 4.651, "b": 7.524, "c": 16.749, "alpha": 95.63, "beta": 91.79, "gamma": 94.7}, "sites": [["C", "2i", 0.0833, 0.0024, 0.4669], ["C", "2i", 0.0884, 0.1542, 0.4137], ["C", "2i", 0.1459, 0.1969, 0.0628], ["C", "2i", 0.196, 0.1548, 0.2109], ["C", "2i", 0.2687, 0.2903, -0.0047], ["C", "2i", 0.282, 0.8803, 0.4311], ["C", "2i", 0.2982, 0.2641, 0.1437], ["C", "2i", 0.3343, 0.2647, 0.6711], ["C", "2i", 0.3458, 0.23, 0.2907], ["C", "2i", 0.3948, 0.2101, 0.9331], ["C", "2i", 0.3823, 0.7156, 0.4444], ["C", "2i", 0.3963, 0.9591, 0.364], ["C", "2i", 0.4204, 0.3581, 0.6074], ["H", "2i", -0.0384, 0.154, 0.216], ["H", "2i", 0.0845, 0.7825, 0.9334], ["H", "2i", 0.1603, 0.0524, 0.0511], ["H", "2i", 0.2567, 0.435, -0.0003], ["H", "2i", 0.2422, 0.0151, 0.1969], ["H", "2i", 0.2665, 0.4063, 0.1587], ["H", "2i", 0.2765, 0.3618, 0.31], ["H", "2i", 0.3053, 0.6447, 0.4934], ["H", "2i", 0.3362, 0.485, 0.5992], ["H", "2i", 0.4088, 0.066, 0.9268], ["H", "2i", 0.4848, 0.2839, 0.8859], ["H", "2i", 0.42, 0.7573, 0.7145], ["H", "2i", 0.4682, 0.7417, 0.8613], ["O", "2i", 0.0485, 0.714, 0.5821], ["N", "2i", 0.2827, 0.1192, 0.3552], ["N", "2i", 0.4167, 0.1067, 0.6862], ["Br", "2i", 0.0854, 0.371, 0.7466]], "relaxed_in": "r²SCAN+rVV10", "starting_structure": "a measured one from the Crystallography Open Database"}, "ground_state": {"method": "r²SCAN+rVV10", "program": "our DFT code", "energy_above_hull_meV_per_atom": 237, "magnetic_order": "none"}, "notes_on_the_results": {"notes": ["What a shell has below the lowest energy that is counted, as in the 2s bands of N, O and F, is left out, so its count can be short. That limit may run through a band here, so the marks and centres of N 2p may depend on it.", "The remaining notes are on the crystal's structure and ground state.", "Its volume ends 5% smaller than in the measured structure from which it began. The calculation leaves out thermal and zero-point expansion.", "In our tests on crystals of molecules, so narrow a gap in r²SCAN+rVV10 was typically 25 to 40% narrower than HSE06's, which may itself be too narrow."]}, "run_times": {"this_property": ["Our DFT code, r²SCAN+rVV10 single point with density of states (60 atoms, 72 k-points, 384-point k-mesh for the density of states): 2.5 min on 16 vCPUs (AMD EPYC)."]}}